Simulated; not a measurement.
{"material": "Nb(110) on Ti-ended Ti₅Si₃(0001) (Mn₅Si₃ structure)", "family": "metal films on silicides and a germanide", "design": {"metal": "Nb(110)", "substrate": "Ti5Si3(0001):Ti"}, "interface": "Nb(110) on Ti-ended Ti₅Si₃(0001) (Mn₅Si₃ structure)", "metal_structure": "bcc", "model": "A clean film on a clean face, at 0 K. It is strained to a common cell with at least six of its atoms to a layer, and never to a smaller one or a multiple of that, even where the two lattices match, so it usually meets the face at many different sites. The work of adhesion is the work to part them, or twice the metal's surface energy if that is less. The contact angle follows from it by the Young–Dupré equation.", "method": "r²SCAN+rVV10 with PAW at 450 eV, in the DFT code. The learned potential PET-MAD searched for the face's reconstruction and the film's placing, and DFT relaxed the lowest that it found, with the ceramic's lower half held and the film's outer layers rigid. There is no dipole correction. Each material's crystal and surface energy, and an insulator's band edges, were calculated once beforehand, and aren't among this design's timed runs.", "check_against_measurements": {"summary": "No measurement of wetting was found for these crystals, so the values are unchecked. On insulating oxides and halides, the same method's changes were 0.73 J/m² off, against 0.84 for predicting none.", "properties": {}}, "warnings": ["This face's ending names its highest atoms, or an ionic crystal's highest cation, which needn't make up its whole outer plane."], "caution": "Some of these results are doubtful; see the notes after them.", "work_of_adhesion_J_per_m2": 3.6, "work_to_part_J_per_m2": 3.6, "work_to_part_before_sides_relax_J_per_m2": 4.69, "work_to_part_by_PET_MAD_J_per_m2": 3.09, "given_back_as_sides_relax_J_per_m2": {"film": 0.94, "ceramic": 0.15}, "contact_angle_degrees": 63, "metal_surface_energy_J_per_m2": 2.48, "ceramic_surface_energy_mean_of_both_faces_J_per_m2": 2.35, "first_layer_above_highest_ceramic_atom_angstrom": 1.28, "first_layer_to_nearest_ceramic_atom": {"Nb–Ti": {"least_angstrom": 2.25, "mean_angstrom": 2.72, "film_atoms": 18, "film_atoms_near_the_least": 5, "near_means_within_angstrom": 0.35}, "Nb–Si": {"least_angstrom": 2.68, "mean_angstrom": 3.03, "film_atoms": 18, "film_atoms_near_the_least": 11, "near_means_within_angstrom": 0.35}}, "in_the_top_angstrom_of_a_cell_of_the_bare_face": "2 Ti", "area_angstrom2": 143.5, "film_principal_strains": [0.0492, -0.0106], "angle_as_laid_between_film_shortest_in_plane_bond_and_face_shortest_repeat_degrees": 13.9, "k_mesh": [4, 2, 1], "crystals": ["Ti₅Si₃ is indexed in P63/mcm, with a = 7.432 Å, c = 5.100 Å, as DFT relaxed it. It started from the Crystallography Open Database's entry 1541130, which PET-MAD relaxed first."], "structure_relaxed_by_PET_MAD": {"cell_angstrom": [[-3.716, 6.436, 0.0], [-14.864, -12.872, 0.0], [0.0, 0.0, 28.487]], "elements": ["Ti", "Ti", "Ti", "Ti", "Ti", "Ti", "Ti", "Ti", "Ti", "Si", "Si", "Si", "Si", "Si", "Si", "Si", "Si", "Si", "Ti", "Ti", "Ti", "Ti", "Ti", "Ti", "Ti", "Ti", "Ti", "Ti", "Ti", "Ti", "Ti", "Ti", "Ti", "Si", "Si", "Si", "Si", "Si", "Si", "Si", "Si", "Si", "Ti", "Ti", "Ti", "Ti", "Ti", "Ti", "Ti", "Ti", "Ti", "Ti", "Ti", "Ti", "Ti", "Ti", "Ti", "Si", "Si", "Si", "Si", "Si", "Si", "Si", "Si", "Si", "Ti", "Ti", "Ti", "Ti", "Ti", "Ti", "Ti", "Ti", "Ti", "Ti", "Ti", "Ti", "Ti", "Ti", "Ti", "Si", "Si", "Si", "Si", "Si", "Si", "Si", "Si", "Si", "Ti", "Ti", "Ti", "Ti", "Ti", "Ti", "Nb", "Nb", "Nb", "Nb", "Nb", "Nb", "Nb", "Nb", "Nb", "Nb", "Nb", "Nb", "Nb", "Nb", "Nb", "Nb", "Nb", "Nb", "Nb", "Nb", "Nb", "Nb", "Nb", "Nb", "Nb", "Nb", "Nb", "Nb", "Nb", "Nb", "Nb", "Nb", "Nb", "Nb", "Nb", "Nb", "Nb", "Nb", "Nb", "Nb", "Nb", "Nb", "Nb", "Nb", "Nb", "Nb", "Nb", "Nb", "Nb", "Nb", "Nb", "Nb", "Nb", "Nb", "Nb", "Nb", "Nb", "Nb", "Nb", "Nb", "Nb", "Nb", "Nb", "Nb", "Nb", "Nb", "Nb", "Nb", "Nb", "Nb", "Nb", "Nb"], "positions_angstrom": [[-16.707, -6.435, 5.673], [-5.559, 0.001, 5.673], [-9.275, -6.435, 5.673], [-12.084, -8.059, 5.672], [-4.653, 4.814, 5.672], [-8.369, -1.622, 5.672], [-12.084, -4.812, 5.672], [-15.8, -11.248, 5.672], [-8.368, 1.624, 5.672], [-14.02, -6.435, 5.5], [-2.872, 0.001, 5.5], [-10.304, 0.001, 5.5], [-13.426, -10.383, 5.5], [-5.994, 2.489, 5.5], [-9.71, -3.947, 5.5], [-13.426, -2.487, 5.503], [-17.142, -8.924, 5.503], [-5.994, -2.487, 5.503], [-14.863, -4.291, 6.614], [-3.716, 2.146, 6.614], [-7.431, -4.291, 6.614], [-14.862, -8.58, 6.614], [-3.714, -2.144, 6.614], [-11.146, -2.144, 6.614], [-12.982, -6.435, 8.087], [-1.835, 0.001, 8.087], [-9.267, 0.001, 8.087], [-13.945, -11.282, 8.088], [-6.514, 1.591, 8.088], [-10.23, -4.845, 8.088], [-10.229, -8.026, 8.089], [-17.661, -8.026, 8.089], [-6.513, -1.59, 8.089], [-15.634, -6.436, 8.052], [-4.486, 0.0, 8.052], [-8.202, -6.436, 8.052], [-12.62, -8.986, 8.053], [-5.188, 3.886, 8.053], [-8.904, -2.55, 8.053], [-12.62, -3.885, 8.052], [-16.336, -10.321, 8.052], [-5.188, -3.885, 8.052], [-14.864, -8.581, 9.327], [-3.716, -2.145, 9.327], [-11.148, -2.145, 9.327], [-14.864, -4.291, 9.327], [-3.716, 2.145, 9.327], [-7.432, -4.291, 9.327], [-16.732, -6.454, 10.613], [-5.548, 0.0, 10.63], [-9.293, -6.414, 10.633], [-12.079, -8.052, 10.614], [-4.63, 4.826, 10.627], [-8.339, -1.57, 10.566], [-12.073, -4.823, 10.633], [-0.931, 1.602, 10.65], [-8.358, 1.621, 10.596], [-14.068, -6.446, 10.636], [-2.896, -0.013, 10.606], [-10.354, 0.021, 10.588], [-13.401, -10.36, 10.628], [-5.958, 2.534, 10.631], [-9.684, -3.882, 10.626], [-13.408, -2.517, 10.634], [-2.271, 3.881, 10.654], [-5.964, -2.522, 10.607], [-14.848, -4.298, 11.914], [-3.703, 2.045, 11.932], [-7.434, -4.27, 11.889], [-14.883, -8.629, 11.919], [-3.721, -2.102, 11.922], [-11.159, -2.092, 11.896], [-12.99, -6.443, 13.171], [-1.873, -0.094, 13.218], [-9.296, 0.092, 13.072], [-13.966, -11.297, 13.16], [-6.577, 1.521, 13.081], [-10.187, -4.754, 13.185], [-10.209, -7.964, 13.187], [-2.824, 4.8, 13.254], [-6.474, -1.55, 13.092], [-15.69, -6.446, 13.209], [-4.474, -0.021, 13.47], [-8.201, -6.33, 13.297], [-12.568, -8.986, 13.249], [-5.143, 3.801, 13.136], [-8.836, -2.464, 13.095], [-12.6, -3.877, 13.28], [-1.544, 2.454, 13.365], [-5.232, -3.843, 13.153], [-14.865, -8.596, 14.311], [-3.547, -2.437, 14.498], [-11.028, -2.073, 14.318], [-14.851, -4.346, 14.424], [-3.781, 2.154, 14.694], [-7.471, -4.138, 14.572], [-8.49, 1.966, 15.747], [-11.81, 5.488, 15.315], [-9.933, 4.193, 16.213], [-10.416, -0.083, 16.094], [-13.266, 3.215, 16.208], [-13.057, 0.328, 15.783], [-12.726, -2.464, 16.062], [-15.682, 1.311, 15.734], [-15.493, -1.555, 15.774], [-14.803, -4.373, 16.695], [-18.016, -0.651, 16.181], [-17.486, -3.697, 16.098], [-17.014, -6.47, 15.752], [-20.524, -2.809, 16.063], [-19.771, -5.536, 15.771], [-19.637, -8.337, 15.845], [-24.59, -5.44, 15.729], [-7.436, 5.912, 16.126], [-6.125, 3.096, 18.081], [-9.458, 6.6, 18.35], [-8.845, 3.8, 18.467], [-8.584, 0.892, 18.332], [-11.932, 4.541, 18.346], [-11.404, 1.79, 18.136], [-11.175, -1.226, 18.393], [-14.41, 2.304, 18.353], [-13.997, -0.464, 18.336], [-13.52, -3.263, 18.548], [-16.809, 0.232, 18.39], [-16.489, -2.58, 18.432], [-16.155, -5.555, 18.476], [-19.357, -1.939, 18.394], [-18.974, -4.754, 18.324], [-18.467, -7.643, 18.285], [-21.981, -4.141, 18.012], [-21.248, -6.886, 18.436], [-7.363, 2.017, 20.656], [-10.666, 5.593, 20.656], [-10.253, 2.732, 20.656], [-9.84, -0.128, 20.656], [-13.143, 3.447, 20.656], [-12.73, 0.587, 20.656], [-12.317, -2.274, 20.656], [-15.62, 1.302, 20.656], [-15.207, -1.559, 20.656], [-14.794, -4.419, 20.656], [-18.098, -0.844, 20.656], [-17.685, -3.704, 20.656], [-17.272, -6.564, 20.656], [-20.575, -2.989, 20.656], [-20.162, -5.849, 20.656], [-19.749, -8.71, 20.656], [-23.052, -5.134, 20.656], [-7.776, 4.878, 20.656], [-6.124, 3.09, 22.987], [-9.427, 6.665, 22.987], [-9.014, 3.805, 22.987], [-8.601, 0.944, 22.987], [-11.904, 4.52, 22.987], [-11.492, 1.66, 22.987], [-11.079, -1.201, 22.987], [-14.382, 2.375, 22.987], [-13.969, -0.486, 22.987], [-13.556, -3.346, 22.987], [-16.859, 0.229, 22.987], [-16.446, -2.631, 22.987], [-16.033, -5.492, 22.987], [-19.336, -1.916, 22.987], [-18.923, -4.777, 22.987], [-18.51, -7.637, 22.987], [-21.813, -4.061, 22.987], [-21.4, -6.922, 22.987]]}, "structure_relaxed_by_DFT": {"cell_angstrom": [[-3.716, 6.436, 0.0], [-14.864, -12.872, 0.0], [0.0, 0.0, 28.487]], "elements": ["Ti", "Ti", "Ti", "Ti", "Ti", "Ti", "Ti", "Ti", "Ti", "Si", "Si", "Si", "Si", "Si", "Si", "Si", "Si", "Si", "Ti", "Ti", "Ti", "Ti", "Ti", "Ti", "Ti", "Ti", "Ti", "Ti", "Ti", "Ti", "Ti", "Ti", "Ti", "Si", "Si", "Si", "Si", "Si", "Si", "Si", "Si", "Si", "Ti", "Ti", "Ti", "Ti", "Ti", "Ti", "Ti", "Ti", "Ti", "Ti", "Ti", "Ti", "Ti", "Ti", "Ti", "Si", "Si", "Si", "Si", "Si", "Si", "Si", "Si", "Si", "Ti", "Ti", "Ti", "Ti", "Ti", "Ti", "Ti", "Ti", "Ti", "Ti", "Ti", "Ti", "Ti", "Ti", "Ti", "Si", "Si", "Si", "Si", "Si", "Si", "Si", "Si", "Si", "Ti", "Ti", "Ti", "Ti", "Ti", "Ti", "Nb", "Nb", "Nb", "Nb", "Nb", "Nb", "Nb", "Nb", "Nb", "Nb", "Nb", "Nb", "Nb", "Nb", "Nb", "Nb", "Nb", "Nb", "Nb", "Nb", "Nb", "Nb", "Nb", "Nb", "Nb", "Nb", "Nb", "Nb", "Nb", "Nb", "Nb", "Nb", "Nb", "Nb", "Nb", "Nb", "Nb", "Nb", "Nb", "Nb", "Nb", "Nb", "Nb", "Nb", "Nb", "Nb", "Nb", "Nb", "Nb", "Nb", "Nb", "Nb", "Nb", "Nb", "Nb", "Nb", "Nb", "Nb", "Nb", "Nb", "Nb", "Nb", "Nb", "Nb", "Nb", "Nb", "Nb", "Nb", "Nb", "Nb", "Nb", "Nb"], "positions_angstrom": [[-16.707, -6.435, 5.673], [-5.559, 0.001, 5.673], [-9.275, -6.435, 5.673], [-12.084, -8.059, 5.672], [-4.653, 4.814, 5.672], [-8.369, -1.622, 5.672], [-12.084, -4.812, 5.672], [-15.8, -11.248, 5.672], [-8.368, 1.624, 5.672], [-14.02, -6.435, 5.5], [-2.872, 0.001, 5.5], [-10.304, 0.001, 5.5], [-13.426, -10.383, 5.5], [-5.994, 2.489, 5.5], [-9.71, -3.947, 5.5], [-13.426, -2.487, 5.503], [-17.142, -8.924, 5.503], [-5.994, -2.487, 5.503], [-14.863, -4.291, 6.614], [-3.716, 2.146, 6.614], [-7.431, -4.291, 6.614], [-14.862, -8.58, 6.614], [-3.714, -2.144, 6.614], [-11.146, -2.144, 6.614], [-12.982, -6.435, 8.087], [-1.835, 0.001, 8.087], [-9.267, 0.001, 8.087], [-13.945, -11.282, 8.088], [-6.514, 1.591, 8.088], [-10.23, -4.845, 8.088], [-10.229, -8.026, 8.089], [-17.661, -8.026, 8.089], [-6.513, -1.59, 8.089], [-15.634, -6.436, 8.052], [-4.486, 0.0, 8.052], [-8.202, -6.436, 8.052], [-12.62, -8.986, 8.053], [-5.188, 3.886, 8.053], [-8.904, -2.55, 8.053], [-12.62, -3.885, 8.052], [-16.336, -10.321, 8.052], [-5.188, -3.885, 8.052], [-14.864, -8.581, 9.327], [-3.716, -2.145, 9.327], [-11.148, -2.145, 9.327], [-14.864, -4.291, 9.327], [-3.716, 2.145, 9.327], [-7.432, -4.291, 9.327], [-16.726, -6.45, 10.586], [-5.548, 0.003, 10.616], [-9.295, -6.41, 10.618], [-12.085, -8.053, 10.609], [-4.627, 4.818, 10.584], [-8.34, -1.57, 10.552], [-12.075, -4.814, 10.617], [-0.927, 1.602, 10.619], [-8.351, 1.619, 10.568], [-14.062, -6.438, 10.623], [-2.888, -0.014, 10.58], [-10.349, 0.02, 10.567], [-13.401, -10.365, 10.605], [-5.951, 2.53, 10.629], [-9.687, -3.879, 10.61], [-13.412, -2.506, 10.609], [-2.266, 3.89, 10.62], [-5.962, -2.521, 10.612], [-14.849, -4.282, 11.9], [-3.681, 2.05, 11.903], [-7.455, -4.273, 11.877], [-14.872, -8.631, 11.874], [-3.708, -2.096, 11.901], [-11.162, -2.094, 11.87], [-12.972, -6.434, 13.139], [-1.859, -0.099, 13.152], [-9.304, 0.092, 13.05], [-13.953, -11.289, 13.126], [-6.58, 1.524, 13.043], [-10.183, -4.766, 13.152], [-10.212, -7.974, 13.161], [-2.81, 4.782, 13.199], [-6.471, -1.554, 13.098], [-15.68, -6.447, 13.173], [-4.476, -0.023, 13.454], [-8.187, -6.35, 13.321], [-12.59, -8.986, 13.283], [-5.137, 3.795, 13.086], [-8.853, -2.455, 13.105], [-12.591, -3.871, 13.283], [-1.524, 2.452, 13.361], [-5.224, -3.834, 13.112], [-14.91, -8.56, 14.303], [-3.509, -2.442, 14.47], [-11.028, -2.099, 14.337], [-14.842, -4.355, 14.393], [-3.768, 2.148, 14.631], [-7.474, -4.129, 14.513], [-8.503, 2.005, 15.684], [-11.849, 5.522, 15.361], [-9.953, 4.22, 16.163], [-10.468, -0.01, 16.011], [-13.23, 3.191, 16.188], [-13.097, 0.345, 15.747], [-12.74, -2.496, 16.005], [-15.702, 1.261, 15.699], [-15.47, -1.586, 15.791], [-14.834, -4.405, 16.639], [-18.045, -0.64, 16.164], [-17.468, -3.684, 15.991], [-17.037, -6.465, 15.694], [-20.535, -2.848, 15.992], [-19.795, -5.56, 15.729], [-19.632, -8.343, 15.778], [-24.636, -5.423, 15.67], [-7.467, 5.921, 16.074], [-6.139, 3.1, 18.016], [-9.45, 6.633, 18.28], [-8.884, 3.786, 18.376], [-8.567, 0.907, 18.257], [-11.922, 4.57, 18.324], [-11.404, 1.784, 18.055], [-11.177, -1.216, 18.294], [-14.403, 2.299, 18.27], [-14.002, -0.49, 18.27], [-13.539, -3.27, 18.424], [-16.806, 0.214, 18.314], [-16.513, -2.613, 18.353], [-16.153, -5.598, 18.412], [-19.39, -1.964, 18.319], [-18.98, -4.779, 18.22], [-18.512, -7.664, 18.205], [-21.994, -4.14, 17.924], [-21.242, -6.916, 18.368], [-7.367, 2.009, 20.537], [-10.67, 5.585, 20.537], [-10.257, 2.724, 20.537], [-9.844, -0.136, 20.537], [-13.147, 3.44, 20.537], [-12.735, 0.579, 20.537], [-12.322, -2.282, 20.537], [-15.625, 1.294, 20.537], [-15.212, -1.566, 20.537], [-14.799, -4.427, 20.537], [-18.102, -0.851, 20.537], [-17.689, -3.712, 20.537], [-17.276, -6.572, 20.537], [-20.579, -2.997, 20.537], [-20.166, -5.857, 20.537], [-19.754, -8.718, 20.537], [-23.056, -5.142, 20.537], [-7.78, 4.87, 20.537], [-6.129, 3.082, 22.868], [-9.432, 6.658, 22.868], [-9.019, 3.797, 22.868], [-8.606, 0.937, 22.868], [-11.909, 4.512, 22.868], [-11.496, 1.652, 22.868], [-11.083, -1.209, 22.868], [-14.386, 2.367, 22.868], [-13.973, -0.494, 22.868], [-13.56, -3.354, 22.868], [-16.863, 0.222, 22.868], [-16.45, -2.639, 22.868], [-16.038, -5.5, 22.868], [-19.341, -1.924, 22.868], [-18.928, -4.784, 22.868], [-18.515, -7.645, 22.868], [-21.818, -4.069, 22.868], [-21.405, -6.93, 22.868]]}, "notes_on_the_results": {"warnings": ["The first layer's atoms have moved sideways against one another by 0.7 Å in rms, so that layer has turned or rearranged under the rest of the film, and the results are for that structure. In PET-MAD this placing takes 3.09 J/m² to part, against a median of 3.07 for all 16.", "The ceramic's top, from which the height is taken, is at its highest Ti, and 0.21 Å above the bare face's. Of the atoms in its outer 1 Å, 1 of 6 Ti has risen by 0.21 Å, 1 of 1 Si has risen by 0.18 Å and 1 of 6 Ti has sunk by 0.12 Å. The rest have kept their heights within 0.1 Å."]}, "run_times": ["search of a film's placings with PET-MAD (168 atoms): 191 s on 16 vCPUs (AMD EPYC).", "r²SCAN+rVV10 relaxation of a slab (168 atoms): 319 s on 60 vCPUs (AMD EPYC).", "r²SCAN+rVV10 relaxation of a slab, 5 runs (72 to 96 atoms): 64 to 1,689 s each on 16 vCPUs (AMD EPYC)."]}